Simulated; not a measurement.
{"formula": "Cs2KMnF6", "space_group": "I4/mmm", "property": "the elastic constants, and the bulk, shear and Young's moduli", "method": {"name": "small strains, starting from the crystal as relaxed in r²SCAN+D4", "program": "our DFT code", "run_in": "r²SCAN+D4", "as_run": ["Our DFT code strained the relaxed crystal, in r²SCAN+D4."], "by_quantity": ["elastic constant C₁₁, elastic constant C₁₂, elastic constant C₁₃, elastic constant C₃₃, elastic constant C₄₄, elastic constant C₆₆: r²SCAN+D4; in the listed cell's axes, as a mean over any domains of the calculated I4/mmm structure"], "in_general": "The cell is strained slightly along each independent direction, its atoms are relaxed, and the elastic constants are read from the stresses, in the ground state's own method and magnetic order. The moduli are Hill's means for a dense polycrystal at 0 K. They say how a perfect crystal gives at first, and nothing of when it yields or breaks. Our DFT code, VASP or ABINIT gives the forces and stresses, and our own scripts fit the constants to them. Outside our DFT code they also relax the atoms, and they correct VASP's stress for its cutoff."}, "notes": ["Our DFT code strained the relaxed crystal, in r²SCAN+D4."], "values": {"bulk_modulus_in_GPa": 40, "shear_modulus_in_GPa": 19, "Young's_modulus_in_GPa": 50}, "structure": {"cell": {"a": 6.27, "c": 9.31}, "sites": [["Cs", "4d", 0, 0.5, 0.25], ["K", "2a", 0, 0, 0], ["Mn", "2b", 0, 0, 0.5], ["F", "4e", 0, 0, 0.274], ["F", "8h", 0.2893, 0.2893, 0]], "relaxed_in": "r²SCAN+D4", "starting_structure": "a calculated one from the Materials Project"}, "notes_on_the_results": {"notes": ["Elastic constants in GPa (atoms relaxed under strains of about 1%, x along a and y in the plane of a and b): C₁₁ = 65.6, C₁₂ = 35.7, C₁₃ = 21.0, C₃₃ = 76.2, C₄₄ = 15.7, C₆₆ = 24.5.", "A polycrystal, by Hill's mean: bulk modulus 40.3 GPa, shear modulus 19.2 GPa, Young's modulus 49.6 GPa, Poisson's ratio 0.29.", "A scan of these strained cells with the program dftd4 found no sharp step in D4."]}, "run_times": {"this_calculation": ["Our DFT code, r²SCAN+D4 relaxation in a fixed cell for the elastic constants, 5 runs (20 atoms, 64 k-points, spin-polarised): from 7 s (1 step) to 39 s (5 steps) on 16 vCPUs (AMD EPYC), summing to 96 s.", "dftd4, D4 dispersion coefficients under strain (20 atoms): 2 s on 4 vCPUs (AMD EPYC).", "Together these used 26 vCPU-minutes."]}}